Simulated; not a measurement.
{"material": "AuGa on Si(111)", "family": "metallic compounds on silicon and germanium", "design": {"semiconductor": "Si", "face": "(111)", "contact": "AuGa"}, "name": "AuGa on Si(111)", "semiconductor": "Si", "semiconductor_face": "(111)", "contact": "AuGa", "contact_structure": "relaxed from COD 9008926", "contact_space_group": "Pnma", "spin": "none, so any magnetic order is left out", "terminating_element": null, "segregated_element": null, "method": "Periodic cells of alternating semiconductor and contact, each with two interfaces and its own orientation of the contact, which takes the strain. The learned potential PET-MAD chose each cell's endings and arrangement. Our DFT code then relaxed all but the semiconductor's middle in r²SCAN (PAW, 480 eV). A barrier joins r²SCAN's Fermi level to the bulk's HSE06 band edges through the electrostatic potential in that middle, with spin–orbit coupling in the valence edge. It and the interface energy are means of the cell's two interfaces. The interface energy is against the bulk semiconductor and the strained contact, whose strain energy is the learned potential's, at the chemical potentials given, which are in the middle of any range that is left free, and against the pure element for any added atoms. That with no reservoir has each cell at the potentials that favour it least, of those that the two crystals allow. A relaxation has settled once its forces are under 0.12 eV/Å and the next step promises under 0.03 eV, or once they are under 0.35 eV/Å and two steps have gained under 0.03 eV.", "check_against_measurements": {"summary": "This method failed its comparison with measurements on such contacts. Against published barriers of 12 compound contacts on Si and Ge, half of them sputtered nitrides and most with one reading, it was 0.30 eV off (root mean square). The difference between two contacts was 0.36 eV off, which is worse than the 0.26 eV of predicting none, and had the right sign in only 7 of 18 pairs that differ by 0.2 eV or more. Three of the nitrides, including the worst miss, had an amorphous layer at the interface, which the calculation lacks, but it fails without them too. SiGe and interface energies are unchecked. So these values are this method's, and aren't known to be a real contact's.", "properties": {}}, "notes": ["every interface is clean and at 0 K; the search lets the outer 3 to 4 Å of each crystal mix, which for a reactive metal can take up most or all of the contact, as that may be only 11 Å thick", "the search is short and can miss the lowest arrangement, and the barriers have no image lowering or band bending", "the k-mesh is shifted to leave out the zone's centre, so states at a band's very edge aren't sampled; a negative barrier means that the Fermi level lies in the band, and its size is rough", "VASP supplied the band edges' small steps from the k-mesh to the true extrema, and the spin–orbit shift"], "electron_barrier_eV": 0.75, "hole_barrier_eV": 0.37, "hse06_band_gap_eV": 1.12, "interface_energy_J_per_m2": 0.47, "interface_energy_with_no_reservoir_J_per_m2": 0.54, "values_are": "means over the cells", "cells_without_a_result": 0, "barrier_standard_error_eV": 0.1, "barrier_standard_error_is": "from the 0.14 eV by which such a contact's cells usually scatter", "chemical_potentials_against_the_elements_eV": {"Si": 0.0, "Au": -0.22, "Ga": -0.22}, "cells": [{"contact_face": "(100)", "contact_strains_percent": [6.7, 4.9], "area_angstrom2": 51.3, "formula": "Au20Ga24Si64", "electron_barrier_eV": 0.82, "hole_barrier_eV": 0.3, "interface_energy_J_per_m2": 0.32, "k_mesh": [4, 4, 1], "largest_force_eV_per_angstrom": 0.059, "relaxation_settled": true, "thickest_mixed_layer_angstrom": 0.0, "contact_atoms": 44, "contact_atoms_over_3.6_angstrom_from_the_semiconductors": 36, "structure_from_the_learned_potential": {"lattice_angstrom": [[7.693, 0.0, 0.0], [-3.846, 6.662, 0.0], [1.896, 1.102, 41.823]], "species": ["Ga", "Ga", "Au", "Au", "Au", "Au", "Ga", "Ga", "Ga", "Ga", "Si", "Si", "Si", "Si", "Si", "Si", "Si", "Si", "Si", "Si", "Si", "Si", "Si", "Si", "Si", "Si", "Si", "Si", "Si", "Si", "Si", "Si", "Si", "Si", "Si", "Si", "Si", "Si", "Si", "Si", "Si", "Si", "Si", "Si", "Si", "Si", "Si", "Si", "Si", "Si", "Si", "Si", "Si", "Si", "Si", "Si", "Si", "Si", "Si", "Si", "Si", "Si", "Si", "Si", "Si", "Si", "Si", "Si", "Si", "Si", "Si", "Si", "Si", "Si", "Ga", "Ga", "Ga", "Ga", "Au", "Au", "Au", "Au", "Ga", "Ga", "Ga", "Ga", "Au", "Au", "Au", "Au", "Ga", "Ga", "Ga", "Ga", "Au", "Au", "Au", "Au", "Ga", "Ga", "Ga", "Ga", "Au", "Au", "Au", "Au", "Ga", "Ga"], "cartesian_positions_angstrom": [[0.01, 6.661, -16.359], [3.857, 6.661, -16.359], [0.006, 4.3, -15.168], [3.853, 4.3, -15.168], [1.934, 1.283, -15.094], [5.781, 1.283, -15.094], [-1.915, 5.57, -13.938], [1.931, 5.57, -13.938], [0.011, 2.222, -13.714], [3.857, 2.222, -13.715], [-1.912, 5.56, -11.475], [1.934, 5.56, -11.475], [0.012, 2.222, -11.333], [3.859, 2.222, -11.334], [0.011, 6.644, -10.63], [3.858, 6.644, -10.63], [-1.911, 3.359, -10.603], [1.935, 3.359, -10.603], [0.007, 6.657, -8.261], [3.852, 6.657, -8.261], [-1.916, 3.342, -8.242], [1.93, 3.343, -8.242], [5.776, 1.111, -7.47], [1.929, 1.111, -7.471], [3.853, 4.446, -7.454], [0.007, 4.446, -7.454], [1.923, 1.11, -5.104], [0.0, 4.442, -5.104], [5.77, 1.11, -5.104], [3.846, 4.442, -5.104], [3.846, 2.221, -4.318], [1.923, 5.552, -4.318], [0.0, 2.221, -4.318], [-1.923, 5.552, -4.318], [3.846, 2.221, -1.963], [1.923, 5.552, -1.963], [0.0, 2.221, -1.963], [-1.923, 5.552, -1.963], [-1.923, 3.331, -1.178], [-3.846, 6.662, -1.178], [1.923, 3.331, -1.178], [0.0, 6.662, -1.178], [-1.923, 3.331, 1.178], [-3.846, 6.662, 1.178], [1.923, 3.331, 1.178], [0.0, 6.662, 1.178], [0.0, 4.442, 1.963], [1.923, 1.11, 1.963], [3.846, 4.442, 1.963], [5.77, 1.11, 1.963], [0.0, 4.442, 4.318], [1.923, 1.11, 4.318], [3.846, 4.442, 4.318], [5.77, 1.11, 4.318], [1.923, 5.552, 5.104], [3.846, 2.221, 5.104], [-1.923, 5.552, 5.104], [0.0, 2.221, 5.104], [-0.007, 2.218, 7.454], [3.839, 2.219, 7.454], [-1.931, 5.552, 7.471], [1.916, 5.552, 7.47], [5.762, 3.321, 8.243], [1.916, 3.321, 8.242], [3.839, 0.008, 8.259], [-0.008, 0.008, 8.26], [1.911, 3.306, 10.602], [5.758, 3.307, 10.602], [3.833, 0.02, 10.627], [-0.012, 0.02, 10.628], [-0.012, 4.442, 11.333], [3.833, 4.442, 11.333], [1.911, 1.105, 11.473], [5.757, 1.104, 11.471], [-0.022, 4.445, 13.716], [3.825, 4.445, 13.716], [1.901, 1.098, 13.936], [5.748, 1.098, 13.936], [-1.944, 5.382, 15.101], [1.903, 5.382, 15.101], [3.825, 2.367, 15.171], [-0.021, 2.367, 15.171], [3.825, 6.668, 16.36], [-0.022, 6.668, 16.36], [1.901, 3.344, 16.852], [-1.945, 3.344, 16.852], [-1.946, 5.823, 18.007], [1.9, 5.823, 18.007], [3.824, 1.96, 18.098], [-0.022, 1.96, 18.098], [-0.023, 4.42, 19.166], [3.824, 4.42, 19.166], [1.901, 1.092, 19.787], [5.748, 1.092, 19.787], [-1.944, 5.249, 20.863], [1.902, 5.249, 20.863], [3.826, 2.521, 20.962], [-0.021, 2.521, 20.962], [3.826, 0.015, 22.038], [-0.021, 0.015, 22.038], [1.904, 3.347, 22.658], [-1.942, 3.347, 22.658], [-1.945, 5.81, 23.726], [1.901, 5.81, 23.726], [3.828, 1.948, 23.817], [-0.018, 1.948, 23.817], [-0.022, 4.422, 24.974], [3.824, 4.422, 24.974]]}, "structure_relaxed_in_r2scan": {"lattice_angstrom": [[7.693, 0.0, 0.0], [-3.846, 6.662, 0.0], [1.933, 1.08, 41.923]], "species": ["Ga", "Ga", "Au", "Au", "Au", "Au", "Ga", "Ga", "Ga", "Ga", "Si", "Si", "Si", "Si", "Si", "Si", "Si", "Si", "Si", "Si", "Si", "Si", "Si", "Si", "Si", "Si", "Si", "Si", "Si", "Si", "Si", "Si", "Si", "Si", "Si", "Si", "Si", "Si", "Si", "Si", "Si", "Si", "Si", "Si", "Si", "Si", "Si", "Si", "Si", "Si", "Si", "Si", "Si", "Si", "Si", "Si", "Si", "Si", "Si", "Si", "Si", "Si", "Si", "Si", "Si", "Si", "Si", "Si", "Si", "Si", "Si", "Si", "Si", "Si", "Ga", "Ga", "Ga", "Ga", "Au", "Au", "Au", "Au", "Ga", "Ga", "Ga", "Ga", "Au", "Au", "Au", "Au", "Ga", "Ga", "Ga", "Ga", "Au", "Au", "Au", "Au", "Ga", "Ga", "Ga", "Ga", "Au", "Au", "Au", "Au", "Ga", "Ga"], "cartesian_positions_angstrom": [[-0.04, 6.674, -16.439], [3.806, 6.674, -16.439], [0.026, 4.36, -15.145], [3.873, 4.36, -15.145], [1.915, 1.23, -15.099], [5.762, 1.23, -15.099], [-1.897, 5.566, -13.868], [1.949, 5.566, -13.868], [-0.002, 2.242, -13.726], [3.844, 2.242, -13.726], [-1.902, 5.546, -11.425], [1.945, 5.546, -11.425], [0.013, 2.21, -11.341], [3.859, 2.21, -11.341], [0.02, 6.641, -10.618], [3.866, 6.641, -10.617], [-1.912, 3.34, -10.602], [1.935, 3.34, -10.602], [0.013, 6.655, -8.252], [3.859, 6.655, -8.252], [-1.914, 3.336, -8.242], [1.932, 3.336, -8.242], [5.78, 1.109, -7.469], [1.934, 1.109, -7.469], [3.853, 4.442, -7.457], [0.007, 4.442, -7.457], [1.923, 1.11, -5.104], [0.0, 4.442, -5.104], [5.77, 1.11, -5.104], [3.846, 4.442, -5.104], [3.846, 2.221, -4.318], [1.923, 5.552, -4.318], [0.0, 2.221, -4.318], [-1.923, 5.552, -4.318], [3.846, 2.221, -1.963], [1.923, 5.552, -1.963], [0.0, 2.221, -1.963], [-1.923, 5.552, -1.963], [-1.923, 3.331, -1.178], [-3.846, 6.662, -1.178], [1.923, 3.331, -1.178], [0.0, 6.662, -1.178], [-1.923, 3.331, 1.178], [-3.846, 6.662, 1.178], [1.923, 3.331, 1.178], [0.0, 6.662, 1.178], [0.0, 4.442, 1.963], [1.923, 1.11, 1.963], [3.846, 4.442, 1.963], [5.77, 1.11, 1.963], [0.0, 4.442, 4.318], [1.923, 1.11, 4.318], [3.846, 4.442, 4.318], [5.77, 1.11, 4.318], [1.923, 5.552, 5.104], [3.846, 2.221, 5.104], [-1.923, 5.552, 5.104], [0.0, 2.221, 5.104], [-0.01, 2.222, 7.454], [3.837, 2.222, 7.454], [-1.936, 5.555, 7.466], [1.911, 5.556, 7.466], [5.758, 3.329, 8.24], [1.912, 3.328, 8.239], [3.831, 0.01, 8.25], [-0.015, 0.01, 8.25], [1.906, 3.326, 10.596], [5.752, 3.326, 10.597], [3.821, 0.026, 10.612], [-0.026, 0.026, 10.612], [-0.019, 4.456, 11.331], [3.827, 4.456, 11.331], [1.895, 1.12, 11.416], [5.741, 1.12, 11.416], [-0.014, 4.43, 13.712], [3.832, 4.43, 13.712], [1.881, 1.103, 13.852], [5.727, 1.103, 13.852], [-1.934, 5.444, 15.081], [1.912, 5.444, 15.081], [3.802, 2.312, 15.127], [-0.044, 2.312, 15.127], [3.863, 6.663, 16.417], [0.016, 6.663, 16.417], [1.915, 3.36, 16.832], [-1.932, 3.36, 16.832], [-1.913, 5.811, 18.026], [1.934, 5.811, 18.026], [3.836, 2.013, 18.076], [-0.01, 2.013, 18.076], [-0.035, 4.436, 19.219], [3.812, 4.436, 19.219], [1.89, 1.101, 19.786], [5.736, 1.101, 19.785], [-1.942, 5.267, 20.918], [1.904, 5.267, 20.918], [3.839, 2.494, 20.971], [-0.007, 2.494, 20.971], [3.853, -0.002, 22.101], [0.006, -0.002, 22.101], [1.934, 3.323, 22.669], [-1.912, 3.323, 22.669], [-1.941, 5.748, 23.817], [1.905, 5.748, 23.817], [3.815, 1.947, 23.868], [-0.031, 1.947, 23.868], [-0.016, 4.396, 25.056], [3.831, 4.396, 25.056]]}}, {"contact_face": "(010)", "contact_strains_percent": [4.9, -6.9], "area_angstrom2": 76.9, "formula": "Au32Ga32Si96", "electron_barrier_eV": 0.68, "hole_barrier_eV": 0.44, "interface_energy_J_per_m2": 0.62, "rough_electron_barriers_at_the_semiconductors_upper_and_lower_faces_from_the_field_in_its_middle_eV": [0.63, 0.74], "k_mesh": [4, 2, 1], "largest_force_eV_per_angstrom": 0.057, "relaxation_settled": true, "thickest_mixed_layer_angstrom": 0.0, "contact_atoms": 64, "contact_atoms_over_3.6_angstrom_from_the_semiconductors": 48, "structure_from_the_learned_potential": {"lattice_angstrom": [[0.0, 6.662, 0.0], [-11.539, 0.0, 0.0], [-0.953, 1.928, 40.668]], "species": ["Au", "Ga", "Au", "Ga", "Au", "Ga", "Ga", "Au", "Ga", "Au", "Au", "Ga", "Ga", "Ga", "Au", "Au", "Si", "Si", "Si", "Si", "Si", "Si", "Si", "Si", "Si", "Si", "Si", "Si", "Si", "Si", "Si", "Si", "Si", "Si", "Si", "Si", "Si", "Si", "Si", "Si", "Si", "Si", "Si", "Si", "Si", "Si", "Si", "Si", "Si", "Si", "Si", "Si", "Si", "Si", "Si", "Si", "Si", "Si", "Si", "Si", "Si", "Si", "Si", "Si", "Si", "Si", "Si", "Si", "Si", "Si", "Si", "Si", "Si", "Si", "Si", "Si", "Si", "Si", "Si", "Si", "Si", "Si", "Si", "Si", "Si", "Si", "Si", "Si", "Si", "Si", "Si", "Si", "Si", "Si", "Si", "Si", "Si", "Si", "Si", "Si", "Si", "Si", "Si", "Si", "Si", "Si", "Si", "Si", "Si", "Si", "Si", "Si", "Ga", "Ga", "Ga", "Ga", "Au", "Au", "Au", "Au", "Au", "Au", "Ga", "Au", "Ga", "Ga", "Ga", "Au", "Ga", "Ga", "Au", "Au", "Au", "Au", "Ga", "Ga", "Ga", "Ga", "Ga", "Ga", "Au", "Au", "Au", "Au", "Ga", "Ga", "Au", "Au", "Au", "Au", "Ga", "Ga", "Ga", "Ga", "Ga", "Ga", "Au", "Au", "Au", "Au"], "cartesian_positions_angstrom": [[-5.275, 6.268, -16.325], [-3.295, 1.315, -16.064], [-2.389, 5.464, -16.03], [-6.261, 3.74, -15.928], [-8.218, 5.499, -15.63], [-0.544, 3.748, -15.681], [-9.152, 1.418, -15.445], [-11.052, 6.259, -15.464], [-5.756, 1.271, -14.219], [-11.219, 2.269, -13.854], [-7.699, 2.891, -13.89], [-1.416, 0.249, -13.79], [-9.783, 4.537, -13.701], [-3.307, 4.601, -13.754], [-5.828, 5.363, -13.76], [-3.333, 2.031, -13.674], [-1.972, 5.595, -11.531], [-11.468, 2.233, -11.437], [-7.694, 2.296, -11.502], [-9.668, 5.492, -11.433], [-5.77, 5.554, -11.4], [-3.799, 2.248, -11.324], [-7.734, 0.033, -10.732], [-0.018, 6.665, -10.657], [-1.851, 3.371, -10.634], [-3.85, 6.674, -10.585], [-5.768, 3.333, -10.596], [-9.585, 3.324, -10.532], [-7.706, 6.674, -8.324], [-0.006, 6.656, -8.275], [-1.897, 3.35, -8.26], [-3.841, 6.661, -8.232], [-9.6, 3.327, -8.199], [-5.761, 3.329, -8.239], [-1.914, 1.12, -7.469], [-9.618, 1.098, -7.464], [-5.782, 1.102, -7.471], [-7.679, 4.462, -7.466], [-11.526, 4.449, -7.451], [-3.832, 4.438, -7.459], [-5.77, 1.11, -5.104], [-7.693, 4.442, -5.104], [-1.923, 1.11, -5.104], [-3.846, 4.442, -5.104], [-9.616, 1.11, -5.104], [0.0, 4.442, -5.104], [-3.846, 2.221, -4.318], [-5.77, 5.552, -4.318], [0.0, 2.221, -4.318], [-1.923, 5.552, -4.318], [-7.693, 2.221, -4.318], [-9.616, 5.552, -4.318], [-3.846, 2.221, -1.963], [-5.77, 5.552, -1.963], [0.0, 2.221, -1.963], [-1.923, 5.552, -1.963], [-7.693, 2.221, -1.963], [-9.616, 5.552, -1.963], [-1.923, 3.331, -1.178], [-3.846, 6.662, -1.178], [-9.616, 3.331, -1.178], [0.0, 6.662, -1.178], [-5.77, 3.331, -1.178], [-7.693, 6.662, -1.178], [-1.923, 3.331, 1.178], [-3.846, 6.662, 1.178], [-9.616, 3.331, 1.178], [0.0, 6.662, 1.178], [-5.77, 3.331, 1.178], [-7.693, 6.662, 1.178], [0.0, 4.442, 1.963], [-1.923, 1.11, 1.963], [-7.693, 4.442, 1.963], [-9.616, 1.11, 1.963], [-3.846, 4.442, 1.963], [-5.77, 1.11, 1.963], [0.0, 4.442, 4.318], [-1.923, 1.11, 4.318], [-7.693, 4.442, 4.318], [-9.616, 1.11, 4.318], [-3.846, 4.442, 4.318], [-5.77, 1.11, 4.318], [-9.616, 5.552, 5.104], [0.0, 2.221, 5.104], [-5.77, 5.552, 5.104], [-7.693, 2.221, 5.104], [-1.923, 5.552, 5.104], [-3.846, 2.221, 5.104], [-7.718, 2.242, 7.442], [-5.751, 5.559, 7.449], [-9.638, 5.544, 7.454], [-0.004, 2.214, 7.477], [-1.935, 5.538, 7.476], [-3.843, 2.201, 7.474], [-7.698, 0.008, 8.137], [-5.78, 3.33, 8.19], [-9.633, 3.341, 8.298], [-1.924, 3.317, 8.281], [-0.016, 6.65, 8.27], [-3.841, -0.014, 8.321], [-7.698, 0.014, 10.446], [-5.799, 3.332, 10.525], [-0.002, 6.659, 10.647], [-9.62, 3.36, 10.699], [-1.932, 3.303, 10.657], [-3.862, 6.635, 10.74], [-9.574, 1.08, 11.373], [-7.656, 4.523, 11.364], [-5.841, 1.13, 11.351], [-3.895, 4.343, 11.444], [-0.066, 4.462, 11.561], [-1.9, 1.116, 11.56], [-7.449, 5.563, 13.582], [-4.394, 3.284, 13.62], [-10.511, 3.32, 13.716], [-1.294, 5.401, 13.764], [-3.312, 0.743, 13.78], [-9.237, 0.817, 13.759], [-6.211, 1.345, 13.746], [-0.569, 1.309, 13.844], [-6.161, 4.008, 15.392], [-9.096, 4.738, 15.429], [-5.121, 6.493, 15.498], [-3.23, 4.777, 15.525], [-10.939, 6.542, 15.632], [-8.026, 2.232, 15.496], [-2.339, 2.248, 15.642], [-0.425, 3.968, 15.89], [-1.531, 5.647, 17.516], [-7.235, 5.461, 17.328], [-9.074, 0.634, 17.388], [-3.412, 0.697, 17.498], [-0.455, 1.461, 17.504], [-6.235, 1.402, 17.332], [-9.992, 3.19, 17.43], [-4.422, 3.278, 17.419], [-10.877, 6.543, 19.256], [-5.219, 6.601, 19.321], [-2.305, 2.28, 19.3], [-7.993, 2.188, 19.26], [-0.371, 3.994, 19.227], [-6.167, 4.021, 19.304], [-3.312, 4.812, 19.335], [-9.011, 4.77, 19.286], [-1.335, 5.569, 21.103], [-7.295, 5.6, 21.144], [-9.154, 0.71, 21.136], [-3.296, 0.685, 21.131], [-0.432, 1.459, 21.097], [-6.269, 1.48, 21.202], [-10.169, 3.293, 21.159], [-4.34, 3.207, 21.155], [-10.934, 6.746, 23.158], [-5.104, 6.433, 22.889], [-2.08, 2.274, 22.976], [-8.304, 2.301, 23.057], [-0.309, 4.124, 23.171], [-6.226, 4.036, 22.929], [-3.129, 4.826, 22.88], [-9.121, 4.848, 23.023]]}, "structure_relaxed_in_r2scan": {"lattice_angstrom": [[0.0, 6.662, 0.0], [-11.539, 0.0, 0.0], [-0.995, 1.939, 40.668]], "species": ["Au", "Ga", "Au", "Ga", "Au", "Ga", "Ga", "Au", "Ga", "Au", "Au", "Ga", "Ga", "Ga", "Au", "Au", "Si", "Si", "Si", "Si", "Si", "Si", "Si", "Si", "Si", "Si", "Si", "Si", "Si", "Si", "Si", "Si", "Si", "Si", "Si", "Si", "Si", "Si", "Si", "Si", "Si", "Si", "Si", "Si", "Si", "Si", "Si", "Si", "Si", "Si", "Si", "Si", "Si", "Si", "Si", "Si", "Si", "Si", "Si", "Si", "Si", "Si", "Si", "Si", "Si", "Si", "Si", "Si", "Si", "Si", "Si", "Si", "Si", "Si", "Si", "Si", "Si", "Si", "Si", "Si", "Si", "Si", "Si", "Si", "Si", "Si", "Si", "Si", "Si", "Si", "Si", "Si", "Si", "Si", "Si", "Si", "Si", "Si", "Si", "Si", "Si", "Si", "Si", "Si", "Si", "Si", "Si", "Si", "Si", "Si", "Si", "Si", "Ga", "Ga", "Ga", "Ga", "Au", "Au", "Au", "Au", "Au", "Au", "Ga", "Au", "Ga", "Ga", "Ga", "Au", "Ga", "Ga", "Au", "Au", "Au", "Au", "Ga", "Ga", "Ga", "Ga", "Ga", "Ga", "Au", "Au", "Au", "Au", "Ga", "Ga", "Au", "Au", "Au", "Au", "Ga", "Ga", "Ga", "Ga", "Ga", "Ga", "Au", "Au", "Au", "Au"], "cartesian_positions_angstrom": [[-5.237, 6.247, -16.308], [-3.272, 1.323, -16.054], [-2.388, 5.478, -15.973], [-6.236, 3.698, -15.868], [-8.161, 5.526, -15.554], [-0.59, 3.742, -15.63], [-9.147, 1.432, -15.409], [-11.026, 6.239, -15.508], [-5.721, 1.27, -14.198], [-11.197, 2.242, -13.829], [-7.681, 2.88, -13.844], [-1.384, 0.25, -13.761], [-9.768, 4.543, -13.674], [-3.317, 4.643, -13.696], [-5.836, 5.374, -13.719], [-3.305, 2.076, -13.664], [-1.991, 5.583, -11.507], [-11.49, 2.237, -11.414], [-7.717, 2.307, -11.458], [-9.683, 5.508, -11.416], [-5.785, 5.564, -11.352], [-3.822, 2.248, -11.303], [-7.754, 0.04, -10.727], [-0.038, 6.666, -10.654], [-1.874, 3.363, -10.624], [-3.862, 6.679, -10.582], [-5.781, 3.339, -10.591], [-9.608, 3.337, -10.526], [-7.709, 6.671, -8.318], [-0.015, 6.66, -8.271], [-1.901, 3.35, -8.253], [-3.846, 6.663, -8.229], [-9.612, 3.328, -8.195], [-5.762, 3.33, -8.234], [-1.921, 1.12, -7.469], [-9.623, 1.096, -7.47], [-5.787, 1.102, -7.474], [-7.684, 4.457, -7.47], [-11.534, 4.451, -7.452], [-3.835, 4.438, -7.461], [-5.77, 1.11, -5.104], [-7.693, 4.442, -5.104], [-1.923, 1.11, -5.104], [-3.846, 4.442, -5.104], [-9.616, 1.11, -5.104], [0.0, 4.442, -5.104], [-3.846, 2.221, -4.318], [-5.77, 5.552, -4.318], [0.0, 2.221, -4.318], [-1.923, 5.552, -4.318], [-7.693, 2.221, -4.318], [-9.616, 5.552, -4.318], [-3.846, 2.221, -1.963], [-5.77, 5.552, -1.963], [0.0, 2.221, -1.963], [-1.923, 5.552, -1.963], [-7.693, 2.221, -1.963], [-9.616, 5.552, -1.963], [-1.923, 3.331, -1.178], [-3.846, 6.662, -1.178], [-9.616, 3.331, -1.178], [0.0, 6.662, -1.178], [-5.77, 3.331, -1.178], [-7.693, 6.662, -1.178], [-1.923, 3.331, 1.178], [-3.846, 6.662, 1.178], [-9.616, 3.331, 1.178], [0.0, 6.662, 1.178], [-5.77, 3.331, 1.178], [-7.693, 6.662, 1.178], [0.0, 4.442, 1.963], [-1.923, 1.11, 1.963], [-7.693, 4.442, 1.963], [-9.616, 1.11, 1.963], [-3.846, 4.442, 1.963], [-5.77, 1.11, 1.963], [0.0, 4.442, 4.318], [-1.923, 1.11, 4.318], [-7.693, 4.442, 4.318], [-9.616, 1.11, 4.318], [-3.846, 4.442, 4.318], [-5.77, 1.11, 4.318], [-9.616, 5.552, 5.104], [0.0, 2.221, 5.104], [-5.77, 5.552, 5.104], [-7.693, 2.221, 5.104], [-1.923, 5.552, 5.104], [-3.846, 2.221, 5.104], [-7.722, 2.243, 7.445], [-5.746, 5.561, 7.452], [-9.635, 5.545, 7.458], [-0.003, 2.218, 7.478], [-1.931, 5.546, 7.475], [-3.838, 2.202, 7.483], [-7.694, 0.008, 8.138], [-5.784, 3.328, 8.177], [-9.636, 3.34, 8.3], [-1.918, 3.327, 8.278], [-0.012, 6.654, 8.258], [-3.833, -0.018, 8.328], [-7.695, 0.008, 10.448], [-5.808, 3.338, 10.507], [-0.001, 6.671, 10.626], [-9.627, 3.366, 10.71], [-1.935, 3.333, 10.651], [-3.855, 6.642, 10.757], [-9.572, 1.08, 11.356], [-7.655, 4.516, 11.36], [-5.839, 1.139, 11.331], [-3.913, 4.343, 11.42], [-0.071, 4.492, 11.555], [-1.885, 1.146, 11.506], [-7.435, 5.524, 13.583], [-4.399, 3.264, 13.586], [-10.572, 3.353, 13.732], [-1.267, 5.401, 13.814], [-3.255, 0.757, 13.732], [-9.225, 0.784, 13.738], [-6.189, 1.328, 13.728], [-0.493, 1.246, 13.74], [-6.122, 4.043, 15.406], [-9.079, 4.657, 15.404], [-5.057, 6.492, 15.458], [-3.215, 4.739, 15.479], [-10.911, 6.498, 15.601], [-7.974, 2.228, 15.45], [-2.312, 2.235, 15.59], [-0.437, 3.977, 15.921], [-1.573, 5.668, 17.502], [-7.308, 5.439, 17.313], [-9.086, 0.686, 17.335], [-3.399, 0.774, 17.504], [-0.462, 1.444, 17.452], [-6.218, 1.315, 17.28], [-10.002, 3.186, 17.408], [-4.456, 3.304, 17.407], [-10.816, 6.576, 19.218], [-5.188, 6.626, 19.315], [-2.234, 2.273, 19.312], [-7.936, 2.143, 19.227], [-0.348, 4.041, 19.184], [-6.183, 4.097, 19.324], [-3.313, 4.768, 19.348], [-9.018, 4.684, 19.331], [-1.373, 5.534, 21.093], [-7.353, 5.591, 21.191], [-9.171, 0.766, 21.164], [-3.313, 0.731, 21.112], [-0.439, 1.366, 21.126], [-6.311, 1.445, 21.208], [-10.286, 3.314, 21.218], [-4.394, 3.208, 21.166], [-10.894, 6.735, 23.213], [-5.092, 6.445, 22.893], [-2.08, 2.258, 23.006], [-8.301, 2.302, 23.097], [-0.351, 4.187, 23.252], [-6.219, 4.052, 22.956], [-3.145, 4.804, 22.839], [-9.123, 4.807, 23.055]]}}], "notes_on_the_results": {"notes": ["the search could add or remove atoms at the chemical potentials given, as if from a reservoir, and the interface energy includes what that gained; had the two crystals been their only source, with pure elements left over, the same cells would give 0.54 J/m², or less if those elements reacted in turn"]}, "run_times": ["structure search with the learned potential PET-MAD, 2 runs (108 to 160 atoms): 530 to 600 s each on 16 vCPUs (AMD EPYC, Intel Xeon).", "r²SCAN relaxation in our DFT code, 2 runs (108 to 160 atoms): 63 to 109 s each on 16 vCPUs (AMD EPYC).", "r²SCAN single point in our DFT code (108 atoms): 205 s on 16 vCPUs (AMD EPYC).", "r²SCAN single point in our DFT code (160 atoms): 190 s on 16 vCPUs (Intel Xeon)."]}